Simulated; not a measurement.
{"formula": "Na3Er2SbTe6", "space_group": "C2/m", "property": "effective masses", "method": {"name": "r²SCAN+rVV10 without spin–orbit coupling or phonons, as the bare bands' conductivity masses, averaged over each edge's carriers at 300 K", "program": "Our DFT code and BoltzTraP2 26.3.1", "known_error": "We have no test with 4f electrons in the core, and in our tests against HSE06 with spin–orbit coupling, r²SCAN's mean masses were 8% off for the electrons of 12 semiconductors and 13% off for the holes of nine, which were mostly too light."}, "notes": ["A carrier's mass is the harmonic mean over directions.", "The distance to the next band is the least at one k-point, among the states within 0.1 eV of the edge.", "Spin–orbit coupling on its heavy atoms can change the masses markedly.", "Real 4f levels, which are left out, can lie within the gap, and then take the place of a band edge.", "Coordinates of k are in the reciprocal axes of the conventional cell.", "The remaining notes are on the crystal's structure and ground state.", "Er is calculated as trivalent, with its 4f electrons held in the core, so their moment and levels are left out. Its PAW file is pslibrary's, regenerated with an added f projector that was set by agreement with VASP.", "The gap in r²SCAN+rVV10 is usually too narrow, but the 4f levels that are left out, above all Pr's and Tb's, can really lie inside a wide gap, and make the real one narrower still.", "With spin–orbit coupling a gap in r²SCAN+rVV10 is usually too narrow, so it needn't be nearer the real one than the gap without.", "The ground state's values with spin–orbit coupling are our DFT code's without it, plus the changes that VASP finds in r²SCAN, since our DFT code can't add it with our PAW files that hold 4f electrons in the core."], "caution": "The crystal's structure or ground state is in some doubt; see the notes after the results.", "structure": {"cell": {"a": 7.586, "b": 13.136, "c": 7.827, "beta": 108.83}, "sites": [["Na", "2a", 0, 0, 0], ["Na", "4g", 0, 0.3371, 0], ["Er", "4h", 0, 0.1671, 0.5], ["Sb", "2d", 0, 0.5, 0.5], ["Te", "4i", 0.2429, 0, 0.7312], ["Te", "8j", 0.2446, 0.3332, 0.7329]], "relaxed_in": "r²SCAN+rVV10", "starting_structure": "a calculated one from the Alexandria database"}, "values": {"electron_mass_mₑ": 0.99, "electron_masses_by_direction_mₑ": {"at 13° from [101]": 0.8, "at 11° from [10−1]": 1.0, "along b": 1.2}, "electron_density_of_states_mass_mₑ": 2.8, "effective_density_of_conduction_states_at_300_K_per_cm3": 1.2e+20, "conduction_bottom_at": "near k = (0.45, 0.63, −0.48)", "distance_to_the_next_conduction_band_eV": 0.0, "hole_mass_mₑ": 0.92, "hole_masses_by_direction_mₑ": {"at 6° from a": 0.57, "along b": 0.85, "at 6° from the normal to the ab plane": 3.1}, "hole_density_of_states_mass_mₑ": 3.1, "effective_density_of_valence_states_at_300_K_per_cm3": 1.4e+20, "valence_top_at": "near k = (0.19, 0.24, 0.15)", "distance_to_the_next_valence_band_eV": 0.17}, "ground_state": {"method": "r²SCAN+rVV10", "program": "our DFT code", "energy_above_hull_meV_per_atom": 4, "magnetic_order_without_4f_moments": "none"}, "notes_on_the_results": {"notes": ["The remaining notes are on the crystal's structure and ground state.", "The ground state's band edges weren't searched for again with spin–orbit coupling, so its gap with that may be too wide."]}, "run_times": {"this_property": ["Our DFT code, r²SCAN+rVV10 single point with band energies, 6 runs (12 atoms, 3×3×3 k-mesh): from 9 s (bands at 52 k-points) to 74 s (bands at 320 k-points) on 16 vCPUs, summing to 3.3 min.", "Our DFT code, r²SCAN+rVV10 single point with band energies (12 atoms, 3×3×3 k-mesh, bands at 2 k-points): 16 s on 4 vCPUs (Intel Xeon).", "BoltzTraP2, band interpolation and Boltzmann transport (12 atoms, 8 bands, 737 irreducible k-points): 37 s on 4 vCPUs (AMD EPYC).", "Together these used 56 vCPU-minutes."]}}